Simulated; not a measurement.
{"series": "The residual resistivity of ZrN (rock salt) with C on sites of N", "what_changes": "their number", "about": "These values are gathered from the members' own records, and the series may have further members that aren't given here. A pair of members is compared in the methods that have both. The methods disagree on it if two put it in opposite orders, each by more than any stated margin, and it's otherwise too close to tell if one is within that margin. Signs are counted likewise. A percentage is null where the mean size is within the margin. Agreement between methods doesn't show that they're right.", "quantities": [{"quantity": "the residual resistivity, in µΩ·cm", "methods_and_checks": ["The Kubo–Greenwood formula on plane-wave DFT in VASP, with our own extrapolation from an added scattering rate η to none, in three random supercells of about 200 sites, with their atoms at rest after relaxations by a learned potential and then PBEsol. The cells' scatter leaves a value unsure by several per cent or more, in all the methods alike, so close members' order is unsure. We didn't calculate whether a crystal would hold so much disorder. We compared about 680 of our results with about 3 defects for each 100 sites, in PBEsol, with the dilute limit by another method and program, which they needn't match exactly. In hosts with ample carriers, about 530 defects with no spin gave a median of 0.99 times that limit, with four fifths between 0.78 and 1.22 times, and all between 0.3 and 2.5. Another 70 weak scatterers, whose limit is under 5 µΩ·cm, gave 0.8 to 2.3 times, and 34 that were run with spin 0.2 to 1.9. In semimetals and other hosts with few carriers, 46 gave 0.1 to 3.3 times. That leaves out the cases that we call unresolved and ten whose guests lay in another place, and no larger amount was compared. The functionals share these errors, so their spread is no bound on them. This method narrowly passed its lab check on crystals. r²SCAN (or PBEsol, for three with moments) was off by a factor of 1.32 on average, where our limit for passing is 1.35, against the measured residual resistivities of 21 crystals with 2 to 26% of vacancies or solutes. It gave 0.6 to 1.3 times the measured value, but 3.5 times for one nitride whose perfect crystal is unstable. It put in the right order all ten pairs that differ only in amount, and whose measured values differ by over 20%. None had interstitials or exchanged atoms, and none was of NiAl, TiN, Ru, Mo, Rh or Ir."], "members": [{"member": "2.9 for each 100 of all its sites, which is 6% of its N sites", "r²SCAN": 2.0, "PBEsol": 1.9, "LDA": 1.9}, {"member": "5.8 for each 100 of all its sites, which is 12% of its N sites", "r²SCAN": 3.3, "PBEsol": 3.3, "LDA": 3.3}, {"member": "12.0 for each 100 of all its sites, which is 24% of its N sites", "r²SCAN": 7.4, "PBEsol": 7.0, "LDA": 6.9}], "agreement": {"margin": 2.0, "all methods": {"on_each_member's_sign": {"agree": 2, "disagree": 0, "too_close_to_tell": 1}, "on_each_pair's_order": {"agree": 2, "disagree": 0, "too_close_to_tell": 1}}, "PBEsol against r²SCAN": {"on_each_member's_sign": {"agree": 2, "disagree": 0, "too_close_to_tell": 1}, "on_each_pair's_order": {"agree": 2, "disagree": 0, "too_close_to_tell": 1}, "mean_difference": -0.167, "mean_absolute_difference_as_percent_of_the_mean_size": 3.9, "mean_absolute_difference_in_changes_between_members_as_percent_of_their_mean_size": 7.4}, "LDA against r²SCAN": {"on_each_member's_sign": {"agree": 2, "disagree": 0, "too_close_to_tell": 1}, "on_each_pair's_order": {"agree": 2, "disagree": 0, "too_close_to_tell": 1}, "mean_difference": -0.2, "mean_absolute_difference_as_percent_of_the_mean_size": 4.7, "mean_absolute_difference_in_changes_between_members_as_percent_of_their_mean_size": 9.3}}}]}